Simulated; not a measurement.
{"fragment": "Co(CH2CHCH)(CO)3", "formula": "CoC6H4O3", "face": "CoSi₂(111)", "about": "Part of a network of reactions for the thermal atomic layer deposition of CoSi2 on itself. The slab was cut from the crystal at rev-vdW-DF2's lattice (a = 5.349 Å), and is 10.7 Å thick, with its lowest 50% of atoms held and Si outermost. In rev-vdW-DF2 it had the lowest surface energy of 18 endings of 9 low-index faces that aren't polar, each in its smallest cell, at chemical potentials midway between those of the film's equilibria with its two neighbouring solids. In rev-vdW-DF2's tests of this slab with Cl, CO and an adatom, a finer k-mesh than the energies' moved an energy of adsorption by up to 0.02 eV (1.6%), a wider cell (where the site was the same) by 0.01 eV (1.2%), and more held layers by 0.09 eV (7.5%), where the percentages are of those energies' mean size.", "method": "Plane-wave PAW DFT. rev-vdW-DF2 made the structures and vibrations, from starts that learned potentials proposed, and r²SCAN+rVV10, optB88-vdW and RPBE are single points on those structures. optB88-vdW is close kin to rev-vdW-DF2, so their agreement shows little, and RPBE has no dispersion, so it binds large fragments too weakly. A star marks what is adsorbed. Each fragment is alone in its cell on a clean face, where a film that grows is crowded and rough. Energies are electronic, with no zero-point energy unless they say so. The slab is Co48Si96, with its lowest 72 atoms held, in a cell of 1.49 nm² by 27.5 Å, with a dipole correction. Its k-mesh is 2×2 shifted for structures and 3×3 shifted for energies, which are extrapolated from a Gaussian smearing of 0.2 eV. Each energy had a search for lower electronic states. rev-vdW-DF2's also tested for a magnet, and the other methods have spin only where it found one. Free molecules and solids were relaxed in rev-vdW-DF2 too, in cells and meshes of their own, and each method has one cutoff for them and the slab. Atoms count as bonded within 1.22 times the sum of their covalent radii plus 0.1 Å, and hollows of different stacking aren't told apart. Wavenumbers are with the slab held still, so by the reduced mass the stretch of a bond to one of its atoms is too low, by up to about half where that atom is much the lighter.", "search": "The learned potential PET-MAD relaxed 112 starts, which were made by docking it at random sites. It then tried 96 changes to the lowest. Another learned potential relaxed 144 more starts. DFT relaxed 4 of the proposed structures.", "known_errors": ["Against 9 binding energies of H, O and small molecules on Ru, Rh and Ir, derived from measurements, the mean absolute error was 0.33 eV (29% of the mean size) in rev-vdW-DF2, 0.49 (43%) in r²SCAN+rVV10, 0.33 (29%) in optB88-vdW and 0.29 (25%) in RPBE. In rev-vdW-DF2, all of them were too strong. RPBE's error is mostly that of NH₃ and two alkanes, which it binds too weakly or not at all. In rev-vdW-DF2, 7 differences between them of over 0.2 eV (0.61 on average) were 25% off, and 100% had the right sign. So rev-vdW-DF2 missed our pass mark (0.2 eV and 25%, with differences under 50% off and 85% right in sign). Trends between faces are barely tested. No measured case had a halogen, a precursor or a large ligand, or was on Mo or a compound.", "In all 26 whole reactions that were checked against tabulated enthalpies (of metal halides, carbonyls and RuO₄), all four methods put the way from the gaseous precursor to the film too far uphill, by a mean 1.6 to 1.9 eV a molecule (47% to 57% of the mean size). Their spread doesn't show this error, and how it's shared among the steps is unknown.", "A random 75 early fragments were searched again, about three times as hard and from another seed. In rev-vdW-DF2 that found a state over 0.1 eV lower (3% of a mean formation energy) in 6 of them, by at most 0.8 eV. The larger ones among them had had about 50 to 65 starts on PET-MAD, where later ones have 112."], "first_starts_that_became_something_else_on_PET-MAD": {"Co(CH2CHCH)(CO)2* + CO*": 10, "Co(CH2CHCHCO)(CO)2*": 5, "Co(CH2CHCH)(OCCO)(CO)*": 3, "Co(CO)2* + CH2CHCH* + CO*": 1, "others": 3}, "formation_energy_eV": {"reaction": "Co(solid) + 6 CH4(g) + 3 H2O(g) → Co(CH2CHCH)(CO)3* + 13 H2(g)", "rev-vdW-DF2": 7.62, "r²SCAN+rVV10": 8.5, "optB88-vdW": 7.44, "RPBE": 9.79, "range": "2.35 eV, 28% of their mean size (1.06 eV without RPBE)", "signs": "agree"}, "in_rev-vdW-DF2": {"bonded": "Co to 1 Co and 1 Si; C to 1 Co and 1 Si (×2); C to 1 Si; O to 1 Si", "bonds_to_the_slab_Å": {"Co1–Si(s)": [2.38], "Co1–Co(s)": [2.67], "C2–Si(s)": [2.06], "C2–Co(s)": [2.08], "C6–Si(s)": [1.91], "C13–Co(s)": [1.84], "C13–Si(s)": [2.19], "O14–Si(s)": [1.86]}, "own_bonds_Å": {"Co1–C2": 2.22, "Co1–C4": 2.19, "C2–C4": 1.42, "C4–C6": 1.5, "Co1–C9": 1.77, "C9–O10": 1.15, "Co1–C11": 1.78, "C11–O12": 1.15, "Co1–C13": 1.82, "C13–O14": 1.27}, "bader_charge_e": -1.85, "bader_charges_e": {"Co1": 0.52, "C2": -0.61, "C4": -0.08, "C6": -0.6, "C9": 0.95, "O10": -1.11, "C11": 0.93, "O12": -1.11, "C13": 0.38, "O14": -1.26}, "work_function_eV": {"clean": 5.15, "with_it": 4.92}, "d_band_centre_of_the_bonded_atoms_when_clean_eV": -1.25, "largest_move_of_a_slab_atom_Å": 0.28, "poses_and_their_eV_above_it_on_the_structures_mesh": [["Co to 1 Co and 1 Si; C to 1 Co and 1 Si (×2); C to 1 Si; O to 1 Si", 0.0], ["Co to 1 Co and 1 Si; C to 1 Co and 1 Si; C to 1 Co; C to 1 Si", 0.26], ["Co to 1 Co and 1 Si; C to 1 Co and 1 Si (×2); C to 1 Co; C to 1 Si; O to 1 Si", 0.27]], "structure_Å": "Co1 0.00 0.00 1.98; C2 0.35 -2.10 1.37; H3 1.32 -2.37 1.83; C4 -0.72 -2.05 2.29; H5 -0.46 -2.23 3.34; C6 -2.12 -2.48 1.93; H7 -2.23 -3.52 2.29; H8 -2.92 -1.89 2.40; C9 1.44 0.07 3.01; O10 2.36 0.18 3.70; C11 -1.40 0.37 3.03; O12 -2.24 0.60 3.78; C13 0.29 1.67 1.32; O14 0.75 2.77 1.76; Co(s) -0.09 1.17 -0.41; Si(s) 1.07 -0.75 0.00; Co(s) -0.04 -2.63 -0.60; Si(s) -2.31 -2.56 0.03; Si(s) 1.04 3.22 -0.02"}, "run_times": ["a search for a fragment's poses with the learned potential PET-MAD (158 atoms): 2,129 s on 16 vCPUs (AMD EPYC).", "relaxations with a learned potential, and not DFT (158 atoms): 50 s on one shared H100.", "rev-vdW-DF2 relaxation of a slab, 5 runs (144 to 158 atoms): 66 to 647 s each on 16 vCPUs (AMD EPYC).", "rev-vdW-DF2 single point on a slab, with a search for lower electronic states, 3 runs (144 to 158 atoms): 46 to 881 s each on 16 vCPUs (AMD EPYC).", "r²SCAN+rVV10 single point on a slab, with a search for lower electronic states, 2 runs (144 to 158 atoms): 345 to 645 s each on 16 vCPUs (AMD EPYC).", "optB88-vdW single point on a slab, with a search for lower electronic states, 2 runs (144 to 158 atoms): 118 to 140 s each on 16 vCPUs (AMD EPYC).", "RPBE single point on a slab, with a search for lower electronic states, 2 runs (144 to 158 atoms): 100 to 107 s each on 16 vCPUs (AMD EPYC).", "rev-vdW-DF2 force constants of an adsorbate by finite differences in the DFT code, 3 runs (158 atoms): 912 to 1,335 s each on 16 vCPUs (AMD EPYC)."]}